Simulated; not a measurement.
{"material": "amorphous SiO₂/largely crystalline HfO₂ with an oxide layer of 75% Na and 25% Ti", "family": "dipole layers between amorphous silica and largely crystalline hafnia", "design": {"dopant": "Ti", "codopant": "Na", "share": 75}, "added_cations_1e14_per_cm2": {"Na": 5.44, "Ti": 1.81}, "method": "Learned potentials made this structure. NEP89 quenched the two films, and PET-MAD relaxed them, and then, with every mass set to 25 u, melted the middle of the stack at 5000 K, held it at 3200 K for 4.5 ps, cooled it to 1400 K in 9 ps and then to 100 K, and relaxed it. r²SCAN at 500 eV (PAW, Γ point, dipole correction) then relaxed it for up to 12 steps, towards 0.12 eV/Å. Atoms tagged 0 stayed where the potentials put them, and those tagged 2 moved as one body. The undoped stacks' and crystalline oxides' values were calculated beforehand in the DFT code, with the same PAW files. A threshold shift is the vacuum step of a blank, which is the same stack with a layer of HfO₂, less this stack's.", "check_against_measurements": "This method missed its check: for six elements, differences between mean shifts were 0.32 V off, where 0.25 was allowed and predicting no change gives 0.44. That supports a large change's direction, and not its size. The other quantities are unchecked. No measured shift was compared for Na. Measured with Ti alone, in other stacks: about +0.25 V for 1 nm of its oxide (Maeng et al., Applied Physics Letters 96, 082905, 2010).", "limits": "There is no silicon channel, gate metal or fixed charge, and the layer was put at the interface by hand. The potentials have no explicit long-range electrostatics. PET-MAD's energies favour large dipoles more than r²SCAN's do, so it probably exaggerates differences between layers. The slab's free faces can set its gap. The melt's height is fixed by an assumed volume for each oxide, which the added thickness mostly repeats.", "note": "This is one small glass. Its step scatters from glass to glass by 0.6 to 1.2 V, depending on the layer, so only the mean of many is a prediction. A state's shares are as the DFT code divides it among the atoms, and another division would give other shares.", "zero_of_the_shifts": "The blank only adds HfO₂ to HfO₂, which should shift nothing, yet its vacuum step lies 0.26 ± 0.05 V from that of the stack with no layer, for an unknown cause. So the zero of these shifts is unsure by about that much, and those from the blank were mostly more negative than the measured ones.", "threshold_shift_of_all_cells_V": {"mean": -1.309, "standard_error": 0.075, "cells": 128, "mean_from_the_stack_with_no_layer": -1.045}, "r2SCAN": {"vacuum_step_hafnia_less_silica_eV": 0.257, "slab_gap_eV": 3.019, "highest_filled_state_shares": {"O": 0.96, "Si": 0.0, "Hf": 0.04, "Na": 0.0, "Ti": 0.0}, "lowest_empty_state_shares": {"O": 0.21, "Si": 0.04, "Hf": 0.01, "Na": 0.0, "Ti": 0.74}, "threshold_shift_V": -1.75, "largest_force_left_eV_per_angstrom": 0.435, "dopants": {"Na": {"effective_coordination_number": 5.31, "oxygen_bond_angstrom": 2.459, "share_of_its_oxygens_on_Si": 0.4, "share_of_its_oxygens_on_Hf": 0.77}, "Ti": {"effective_coordination_number": 3.87, "oxygen_bond_angstrom": 1.836, "share_of_its_oxygens_on_Si": 0.62, "share_of_its_oxygens_on_Hf": 0.38}}, "Si_O_Si_bridges": 40, "oxygens_on_one_Si": 15, "O_O_bonds": 0}, "HSE06_on_that_structure": {"vacuum_step_hafnia_less_silica_eV": 0.212, "slab_gap_eV": 4.207}, "structure_from_the_learned_potentials": {"cell_angstrom": [10.5, 10.5, 28.0], "elements": "O Si Si O O Si Si O O Si O O Si O O O O O Si O O O O O O O O O Si O O Si O O O Si Si O O O Si O O O Si O O Si O O Si Si Si O Si O O O O Si O O Si Si Si O Si Si O O O O Hf Hf O Hf Hf O O O Hf Hf O O O O O O O O O O Hf O O O Hf Hf Hf O O O O O O Hf O Hf O O O O O O O O O Hf Hf Hf O O O Hf O O O Hf O O Hf Hf Hf O O Hf O O Hf O O Hf O Hf Na O Ti O Na Na Ti O O Na O Na O Na O", "tags": "100010111110100100110000101010101110111100001000010111000110101000100110121112112212122212122221121221112221121211222221211111121211212222111122111111111111111", "positions_angstrom": [[0.805, 9.328, 10.143], [2.773, 7.508, 5.992], [5.548, 6.995, 6.796], [3.584, 1.217, 7.737], [3.053, 1.396, 12.044], [3.217, 6.475, 8.502], [9.81, 5.665, 10.465], [2.229, 3.965, 11.433], [5.374, 10.488, 11.867], [3.748, 10.468, 11.546], [8.461, 2.457, 9.087], [2.497, 7.604, 7.592], [1.873, 2.348, 11.36], [8.548, 8.969, 5.834], [0.393, 4.509, 6.571], [7.039, 8.607, 11.214], [6.854, 7.806, 7.308], [10.115, 5.268, 8.934], [3.516, 1.423, 9.293], [0.768, 7.575, 13.794], [9.142, 8.653, 8.404], [6.147, 5.694, 6.034], [2.276, 0.732, 5.605], [8.913, 0.657, 7.371], [0.563, 6.324, 11.212], [10.33, 0.14, 5.227], [8.008, 0.053, 12.57], [8.212, 4.478, 7.278], [6.153, 0.152, 15.726], [4.796, 1.503, 5.455], [8.048, 2.259, 11.747], [2.027, 4.667, 6.524], [2.84, 6.541, 10.084], [5.004, 10.331, 16.826], [4.772, 2.354, 9.756], [0.05, 9.358, 8.825], [5.43, 3.8, 9.52], [2.082, 2.042, 9.75], [2.87, 6.038, 15.329], [7.93, 6.986, 13.166], [6.69, 4.342, 6.735], [7.545, 0.778, 5.111], [4.416, 7.71, 5.84], [2.776, 3.269, 6.115], [6.952, 10.234, 11.36], [5.593, 3.934, 7.877], [2.401, 5.958, 5.557], [9.656, 5.201, 7.386], [9.346, 6.672, 6.775], [6.852, 4.066, 10.251], [8.824, 0.057, 5.839], [3.126, 5.276, 11.137], [8.291, 7.723, 11.799], [9.643, 8.602, 11.937], [1.202, 10.078, 5.932], [2.55, 5.073, 8.013], [4.798, 6.534, 8.156], [8.517, 6.636, 10.57], [4.542, 4.817, 10.443], [6.364, 1.635, 5.868], [9.372, 4.233, 11.056], [6.475, 1.238, 7.45], [8.229, 3.215, 10.522], [3.366, 1.736, 6.222], [7.773, 1.135, 8.433], [0.888, 9.844, 7.523], [3.91, 5.693, 14.087], [8.456, 7.984, 7.1], [6.737, 3.186, 5.623], [3.341, 6.046, 12.565], [7.327, 0.269, 9.782], [1.851, 8.677, 5.339], [4.552, 3.371, 18.784], [4.527, 2.118, 22.463], [0.422, 1.987, 11.934], [8.954, 6.182, 17.541], [3.635, 5.952, 17.339], [2.776, 0.97, 22.887], [9.01, 2.527, 14.29], [5.718, 1.582, 15.065], [2.774, 10.036, 21.36], [6.279, 10.034, 21.358], [10.401, 6.216, 16.242], [4.527, 3.371, 20.882], [10.435, 0.286, 14.123], [6.279, 8.661, 22.828], [9.777, 8.66, 22.84], [8.038, 8.623, 20.877], [6.326, 9.29, 14.865], [2.774, 6.222, 22.889], [5.153, 7.09, 17.256], [4.527, 0.646, 21.073], [9.774, 4.78, 21.364], [8.026, 5.899, 21.069], [6.278, 0.969, 22.886], [0.546, 9.24, 16.728], [8.093, 9.927, 18.349], [4.526, 7.369, 22.46], [1.362, 7.607, 15.667], [1.018, 8.623, 20.877], [8.029, 3.373, 20.88], [8.368, 3.678, 16.902], [2.736, 9.813, 19.18], [2.851, 1.769, 15.201], [1.026, 0.65, 21.071], [2.773, 4.782, 21.367], [4.525, 5.896, 21.074], [0.955, 8.673, 18.705], [6.254, 4.553, 19.198], [6.278, 3.411, 22.835], [5.976, 1.99, 18.587], [8.029, 0.65, 21.068], [7.677, 0.34, 16.368], [9.909, 9.92, 19.231], [1.025, 3.372, 20.884], [2.772, 8.662, 22.828], [6.276, 6.221, 22.887], [8.029, 2.116, 22.462], [6.276, 4.783, 21.364], [6.449, 7.434, 15.831], [4.528, 8.621, 20.877], [5.177, 6.652, 14.326], [2.178, 7.247, 17.645], [7.802, 3.234, 18.792], [7.907, 8.179, 17.294], [3.121, 4.919, 19.026], [10.154, 7.231, 18.76], [8.028, 7.369, 22.46], [3.316, 1.849, 18.572], [9.772, 3.409, 22.838], [4.5, 0.254, 18.665], [1.056, 8.12, 11.955], [1.023, 7.37, 22.461], [0.408, 1.61, 16.666], [9.773, 6.217, 22.889], [9.777, 10.031, 21.362], [9.776, 0.966, 22.889], [1.024, 5.897, 21.073], [1.388, 0.309, 15.443], [6.334, 9.965, 19.25], [4.326, 3.97, 16.772], [9.038, 1.964, 16.251], [2.776, 3.411, 22.839], [1.026, 2.116, 22.466], [0.972, 1.702, 18.94], [4.278, 4.113, 14.029], [4.29, 2.751, 15.283], [7.642, 5.973, 15.971], [0.958, 5.315, 18.761], [8.904, 9.047, 14.186], [9.348, 1.447, 12.903], [8.68, 1.474, 18.332], [3.69, 10.454, 9.922], [4.336, 8.826, 13.838], [9.329, 4.687, 19.056], [6.308, 5.695, 12.115], [2.542, 9.194, 15.159], [9.084, 5.302, 14.356], [2.898, 9.222, 12.121]]}, "structure_after_r2SCAN": {"cell_angstrom": [10.5, 10.5, 28.0], "elements": "O Si Si O O Si Si O O Si O O Si O O O O O Si O O O O O O O O O Si O O Si O O O Si Si O O O Si O O O Si O O Si O O Si Si Si O Si O O O O Si O O Si Si Si O Si Si O O O O Hf Hf O Hf Hf O O O Hf Hf O O O O O O O O O O Hf O O O Hf Hf Hf O O O O O O Hf O Hf O O O O O O O O O Hf Hf Hf O O O Hf O O O Hf O O Hf Hf Hf O O Hf O O Hf O O Hf O Hf Na O Ti O Na Na Ti O O Na O Na O Na O", "tags": "100010111110100100110000101010101110111100001000010111000110101000100110121112112212122212122221121221112221121211222221211111121211212222111122111111111111111", "positions_angstrom": [[0.619, 9.506, 10.232], [2.773, 7.508, 5.992], [5.548, 6.995, 6.796], [3.584, 1.217, 7.737], [2.967, 1.406, 11.947], [3.217, 6.475, 8.502], [9.791, 5.765, 10.44], [2.062, 3.982, 11.378], [5.272, 10.47, 11.796], [3.641, 10.448, 11.51], [8.489, 2.422, 9.132], [2.497, 7.604, 7.592], [1.819, 2.359, 11.22], [8.548, 8.969, 5.834], [0.393, 4.509, 6.571], [6.795, 8.491, 11.205], [6.854, 7.806, 7.308], [10.115, 5.268, 8.934], [3.556, 1.41, 9.284], [0.532, 7.213, 13.783], [9.142, 8.653, 8.404], [6.147, 5.694, 6.034], [2.276, 0.732, 5.605], [8.913, 0.657, 7.371], [0.478, 6.561, 11.146], [10.33, 0.14, 5.227], [7.891, 0.009, 12.401], [8.212, 4.478, 7.278], [6.274, -0.322, 15.436], [4.796, 1.503, 5.455], [8.081, 2.348, 11.808], [2.027, 4.667, 6.524], [2.845, 6.524, 10.073], [5.138, 9.88, 16.546], [4.887, 2.234, 9.735], [0.05, 9.358, 8.825], [5.438, 3.733, 9.513], [2.149, 2.135, 9.633], [3.071, 5.511, 15.154], [7.806, 6.772, 13.121], [6.69, 4.342, 6.735], [7.545, 0.778, 5.111], [4.416, 7.71, 5.84], [2.776, 3.269, 6.115], [6.804, 10.123, 11.255], [5.593, 3.934, 7.877], [2.401, 5.958, 5.557], [9.656, 5.201, 7.386], [9.346, 6.672, 6.775], [6.841, 4.025, 10.268], [8.824, 0.057, 5.839], [3.078, 5.22, 11.061], [8.051, 7.582, 11.754], [9.344, 8.534, 11.954], [1.202, 10.078, 5.932], [2.55, 5.073, 8.013], [4.798, 6.534, 8.156], [8.411, 6.618, 10.464], [4.415, 4.661, 10.325], [6.364, 1.635, 5.868], [9.366, 4.323, 11.076], [6.475, 1.238, 7.45], [8.263, 3.256, 10.531], [3.366, 1.736, 6.222], [7.773, 1.135, 8.433], [0.888, 9.844, 7.523], [4.053, 5.204, 13.877], [8.456, 7.984, 7.1], [6.737, 3.186, 5.623], [3.374, 5.849, 12.528], [7.28, 0.211, 9.732], [1.851, 8.677, 5.339], [4.714, 2.822, 18.504], [4.707, 1.552, 22.188], [0.346, 1.894, 11.644], [9.21, 5.471, 17.166], [3.908, 5.473, 17.104], [2.956, 0.404, 22.612], [9.23, 1.883, 14.144], [5.901, 1.159, 14.817], [2.954, 9.469, 21.084], [6.459, 9.468, 21.083], [10.753, 5.465, 16.002], [4.706, 2.805, 20.606], [10.871, -0.394, 13.501], [6.458, 8.095, 22.553], [9.957, 8.094, 22.564], [8.217, 8.057, 20.601], [6.408, 8.842, 14.541], [2.954, 5.656, 22.613], [5.484, 6.496, 16.84], [4.706, 0.08, 20.797], [9.954, 4.214, 21.089], [8.206, 5.333, 20.793], [6.457, 0.403, 22.611], [0.823, 8.718, 16.448], [8.264, 9.323, 18.051], [4.706, 6.802, 22.185], [1.559, 7.052, 15.462], [1.198, 8.056, 20.601], [8.209, 2.807, 20.604], [8.577, 3.202, 16.708], [2.909, 9.28, 18.909], [3.05, 1.185, 14.965], [1.205, 0.084, 20.796], [2.953, 4.216, 21.091], [4.705, 5.33, 20.798], [1.138, 8.111, 18.452], [6.431, 4.014, 18.912], [6.458, 2.844, 22.559], [6.153, 1.442, 18.366], [8.208, 0.083, 20.793], [7.829, -0.172, 16.052], [10.072, 9.351, 18.936], [1.205, 2.805, 20.609], [2.952, 8.096, 22.553], [6.456, 5.655, 22.612], [8.208, 1.55, 22.186], [6.456, 4.217, 21.088], [6.776, 6.901, 15.369], [4.707, 8.055, 20.601], [5.405, 6.016, 14.073], [2.434, 6.755, 17.423], [7.954, 2.692, 18.585], [8.137, 7.696, 16.844], [3.341, 4.395, 18.759], [10.328, 6.668, 18.351], [8.208, 6.802, 22.184], [3.485, 1.309, 18.298], [9.952, 2.842, 22.562], [4.677, -0.29, 18.411], [0.793, 8.39, 12.187], [1.203, 6.804, 22.185], [0.549, 0.94, 16.284], [9.953, 5.651, 22.613], [9.956, 9.464, 21.086], [9.956, 0.399, 22.614], [1.204, 5.331, 20.797], [1.634, -0.294, 15.073], [6.516, 9.385, 18.95], [4.499, 3.44, 16.481], [9.194, 1.442, 16.105], [2.956, 2.845, 22.564], [1.205, 1.55, 22.191], [1.189, 1.103, 18.64], [4.359, 3.615, 13.701], [4.432, 2.264, 15.002], [7.992, 5.42, 15.507], [1.181, 4.782, 18.475], [8.9, 8.847, 14.231], [9.362, 1.164, 12.582], [8.819, 0.914, 18.075], [3.595, 10.424, 9.884], [4.546, 8.192, 13.265], [9.552, 4.105, 18.822], [6.871, 4.505, 12.934], [2.74, 8.548, 14.768], [9.68, 5.324, 13.896], [2.813, 9.208, 12.088]]}, "run_times": ["melt and quench of 2 cells with the learned potential PET-MAD, 64 runs (159 atoms): 2,550 to 6,234 s each on 4 vCPUs (AMD EPYC, Intel Xeon).", "r²SCAN relaxation, 128 runs (159 atoms): 99 to 938 s each on 16 vCPUs (AMD EPYC, Intel Xeon).", "HSE06 single point, 4 runs (159 atoms): 542 to 815 s each on 16 vCPUs (AMD EPYC, Intel Xeon)."]}